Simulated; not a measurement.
{"what": "The least recoil energy that knocks Mo off a surface, as in sputtering and in the ion step of plasma atomic layer etching", "surface": "a monolayer of MoS₂, then modified (added H: 8 in the cell, or 5.7 per nm²)", "kick": "It's given to the Mo atom, along the outward normal.", "series": "Other records change the material, its ending, the modifier, its coverage, the kicked atoms or the angle.", "method": "Born–Oppenheimer molecular dynamics in plane-wave PAW DFT, with r²SCAN in VASP, a cutoff of 400 eV and no dipole correction. It has Γ alone, Gaussian smearing of 0.08 eV, whose free energy it follows, and the PAW files H, Mo and S.", "search": "The kicked atoms are given one common velocity, and the rest start still, at 0 K. Velocity Verlet moves them on VASP's forces, with no thermostat and a time step that keeps each move under about 0.1 Å. As bonds stretch, the electrons are solved again from spin-polarised starts, and a lower state is taken. A trial near the threshold then goes back to about where that state became the lower. The energy that it still gains is added to the outward motion of the kicked atoms and their ligands. A trial ends once the leading atom has turned back, or has come clear, with whatever it carries, by 2.5 Å more than the covalent radii's sum and at least 4 Å, or by 0.8 Å less once it's over the whole slab and pulled by under 0.2 eV/Å. One that does neither in 1.6 ps or 700 steps (or in twice that, if it was then still rising), or that nears the slab's next image, counts as not leaving. One that is clear counts as leaving if it has energy to spare. That is its kinetic energy along the normal, less the binding that remains and the numerical drift of the total energy, of which a hot molecule, or one with atoms that weren't kicked, is charged only its rise's share. The binding comes from the slab and the fragment calculated apart, each neutral and as it stands. Kicks are tried until one that takes it off and one that doesn't lie within 6%. That assumes that a stronger kick never does less, which can fail where the atom runs into others or can take them with it. Where that seemed likely, a weaker kick was tried too.", "limits": "This is one site and one direction, and counts only the first flight. What leaves is taken to be neutral, and the electrons stay in their lowest state that was found. Their total spin is free to change, which a real flight may be too quick for, and would then cost more. There are no vibrations, which would spread the threshold, and no spin–orbit coupling, which would lower it for a heavy open-shell atom. It isn't the ion energy at which sputtering begins, since an ion passes on only part of its energy, and that has to be turned outwards.", "check_against_measurements": "Three thresholds in r²SCAN were checked against electron-beam damage. A threshold's largest part is the energy to free an atom, which was checked by 24 elements' cohesive energies, without zero-point or spin–orbit terms. In r²SCAN those are a mean of 0.36 eV (6%) off, and the differences between elements 0.51 eV (25%), of which 94% have the right sign. The three thresholds meet the marks that were set beforehand, and those differences miss theirs, of 20%. Neither check has a surface of this sort, so it's unchecked.", "slab": "Mo₁₆H₈S₃₂, over 140 Å². The sheet has the bulk crystal's lattice, and hangs free. The modified layer is the lowest, in r²SCAN+rVV10 in our DFT code, of those that learned potentials proposed after 20,837 trial structures. A plasma leaves a layer that is less ordered, and often thicker. Its lattice is r²SCAN+rVV10's, from our DFT code. Its free atoms were relaxed in r²SCAN in VASP, to a largest force of 0.04 eV/Å.", "threshold_in_r²SCAN": {"eV": 17.0, "between_eV": [16.7, 17.23], "found": "as the middle of those two kicks, to within 1.6%", "the_Mo_leaves_just_above_it_as": "MoH(SH)"}, "the_kicked_atoms": {"about": "In r²SCAN, before the kick. Bonds are judged by distance, up to 1.25 times the covalent radii's sum, but none is counted between a compound's cations, and only one for an H on a non-metal. Bader's charges scatter by about 0.1 e between like atoms.", "kicked_mass_Da": 96.0, "depth_of_the_Mo_under_the_highest_atom_Å": 2.8, "bonds_to_the_rest_Å": {"Mo–S": [2.42, 2.43, 2.44, 2.45, 2.49, 2.5], "Mo–H": [1.84, 1.84]}, "in_the_way": "Going straight, a kicked Mo would pass 1.77 Å from S 38. They're 2.42 Å apart at rest, and their covalent radii sum to 2.59. So it probably has to squeeze past, and the threshold may not be a measure of its bonds alone.", "Bader_charges_e": {"the_kicked_Mo": 1.22, "mean_of_the_atoms_that_hold_it": {"H": -0.24, "S": -0.55}}, "the_slab's_gap_on_these_k_points_eV": 0.42}, "frozen_removal_energy": {"about": "The energy to take the kicked atoms far away with every atom frozen, theirs and the slab's, as single points on the r²SCAN structure. The slab and the free atoms are each neutral, and each the lowest that a few starting spins led to. The other methods start from r²SCAN's electronic states, and only rVV10 has long-range dispersion. Nothing relaxes, so it's more than a desorption energy.", "eV": {"r²SCAN": 11.35, "r²SCAN+rVV10": 11.67, "PBEsol": 12.93, "RPBE": 10.88, "HSE06": 11.23}, "the_methods": "agree that it costs energy", "spread_eV": 2.06, "spread_%_of_r²SCAN's": 18.1, "moments_in_r²SCAN_μB": {"free Mo": 6, "the slab that is left": 2.0}}, "trials_in_r²SCAN": [{"kick_eV": 14.19, "outcome": "the Mo turned back", "after_fs": 275, "steps_calculated": 163, "highest_rise_Å": 4.8, "gained_by_changes_of_spin_state_eV": 0.03, "drift_of_the_total_energy_%_of_the_kick": -0.3}, {"kick_eV": 16.18, "outcome": "the Mo turned back", "after_fs": 266, "steps_calculated": 139, "highest_rise_Å": 5.01, "gained_by_changes_of_spin_state_eV": 0.04, "drift_of_the_total_energy_%_of_the_kick": -0.4}, {"kick_eV": 16.7, "outcome": "the Mo turned back", "after_fs": 325, "steps_calculated": 175, "highest_rise_Å": 5.15, "gained_by_changes_of_spin_state_eV": 0.04, "drift_of_the_total_energy_%_of_the_kick": -1.1}, {"kick_eV": 17.23, "outcome": "MoH(SH) leaves", "after_fs": 674, "steps_calculated": 738, "highest_rise_Å": 7.17, "kinetic_energy_along_the_normal_eV": 0.39, "binding_that_remains_eV": 0.07, "spare_eV": 0.33, "gained_by_changes_of_spin_state_eV": 0.04, "drift_of_the_total_energy_%_of_the_kick": -0.6}, {"kick_eV": 18.18, "outcome": "MoS leaves", "after_fs": 309, "steps_calculated": 182, "highest_rise_Å": 5.83, "kinetic_energy_along_the_normal_eV": 0.33, "binding_that_remains_eV": 0.22, "spare_eV": 0.16, "gained_by_changes_of_spin_state_eV": 0.06, "drift_of_the_total_energy_%_of_the_kick": -0.8}, {"kick_eV": 19.18, "outcome": "MoS leaves", "after_fs": 304, "steps_calculated": 173, "highest_rise_Å": 5.99, "kinetic_energy_along_the_normal_eV": 0.61, "binding_that_remains_eV": 0.17, "spare_eV": 0.48, "gained_by_changes_of_spin_state_eV": 0.05, "drift_of_the_total_energy_%_of_the_kick": -0.6}, {"kick_eV": 20.23, "outcome": "MoS leaves", "after_fs": 219, "steps_calculated": 133, "highest_rise_Å": 5.76, "kinetic_energy_along_the_normal_eV": 1.2, "binding_that_remains_eV": 0.24, "spare_eV": 1.03, "gained_by_changes_of_spin_state_eV": 0.06, "drift_of_the_total_energy_%_of_the_kick": -0.6}], "the_slowest_flight_that_left": {"about": "In r²SCAN, after the kick of 17.23 eV. The rise, the kinetic energy and the pull are along the normal, for the centre of mass of the kicked atoms with any ligands that hung on them, less any that have broken away. Their moment is that within the PAW spheres, which hold only part of it.", "columns": ["fs", "rise_Å", "kinetic_energy_eV", "the_cell's_potential_energy_eV", "pull_back_eV_per_Å", "moment_μB"], "rows": [[9.18, 0.52, 14.06, 2.98, 10.62, 0.0], [20.24, 1.05, 9.03, 5.46, 8.38, 1.24], [32.19, 1.52, 6.78, 5.24, 2.12, 2.3], [46.21, 2.02, 6.05, 7.96, 1.15, 2.84], [60.82, 2.52, 5.52, 9.68, 1.15, 3.2], [77.69, 3.06, 4.67, 9.01, 2.08, 2.89], [94.0, 3.53, 3.52, 8.46, 2.7, 2.06], [115.06, 4.03, 2.19, 12.16, 2.1, 1.63], [141.47, 4.52, 1.25, 13.61, 2.42, 3.54], [185.71, 5.01, 0.26, 13.74, 1.55, 4.25], [277.18, 5.5, 0.17, 12.77, 1.72, 4.18], [440.23, 6.0, 0.16, 11.87, -3.0, 3.64], [514.1, 6.5, 0.15, 10.67, 0.29, 4.47], [619.22, 7.0, 0.07, 11.75, 0.16, 4.2]], "hardest_pull_eV_per_Å": 10.62, "at_a_rise_of_Å": 0.52, "as_MoH(SH)_comes_clear": {"angle_from_the_normal_deg": 14, "kinetic_energy_of_its_sideways_motion_eV": 0.03, "kinetic_energy_of_its_rotation_and_vibration_eV": 2.17, "kinetic_energy_of_the_slab_eV": 4.71, "largest_move_of_an_atom_of_the_slab_Å": 4.66}}, "least_energy_of_a_particle_that_could_give_the_kick": {"about": "By the kinematics of one elastic head-on collision, from the r²SCAN threshold. They hold only for one direct hit from behind the atom, as by an electron that has crossed a thin foil, and aren't thresholds for a plasma's ions.", "an_ion_eV": {"He": 110.0, "Ne": 29.5, "Ar": 20.4, "Kr": 17.0, "Xe": 17.4}, "an_electron_keV": 499.0}, "tests_of_the_method": {"The frozen removal energy in r²SCAN on a shifted 2×2 mesh": {"eV": 11.06, "difference_eV": -0.29, "difference_%": -2.5}}, "structure": {"about": "In Å, with atoms counted from 0.", "cell": [[12.693, 0.0, 0.0], [-6.346, 10.992, 0.0], [0.0, 0.0, 18.4]], "symbols": ["S", "S", "S", "S", "S", "S", "S", "S", "S", "S", "S", "S", "S", "S", "S", "S", "Mo", "Mo", "Mo", "Mo", "Mo", "Mo", "Mo", "Mo", "Mo", "Mo", "Mo", "Mo", "Mo", "Mo", "Mo", "Mo", "S", "S", "S", "S", "S", "S", "S", "S", "S", "S", "S", "S", "S", "S", "S", "S", "H", "H", "H", "H", "H", "H", "H", "H"], "positions": [[1.596, 0.907, 2.037], [0.012, 3.654, 2.029], [-1.588, 6.354, 2.007], [-3.172, 9.157, 2.036], [4.616, 0.832, 1.764], [3.147, 3.609, 2.088], [1.597, 6.376, 1.933], [-0.077, 9.19, 2.048], [8.116, 0.776, 1.842], [6.341, 3.836, 1.886], [4.756, 6.365, 2.042], [3.19, 9.147, 2.011], [11.114, 0.894, 2.03], [9.524, 3.637, 2.052], [7.941, 6.381, 2.042], [6.361, 9.135, 2.01], [-0.012, 1.822, 3.57], [-1.572, 4.545, 3.594], [-3.174, 7.297, 3.586], [-4.772, 10.055, 3.587], [3.262, 1.676, 3.628], [1.558, 4.633, 3.597], [0.05, 7.239, 3.593], [-1.676, 10.292, 3.621], [6.361, 1.765, 3.007], [4.793, 4.546, 3.629], [3.169, 7.29, 3.573], [1.594, 10.124, 3.595], [9.505, 1.75, 3.607], [7.894, 4.56, 3.626], [6.348, 7.314, 3.583], [4.786, 10.047, 3.573], [1.539, 0.903, 5.14], [0.01, 3.638, 5.139], [-1.589, 6.353, 5.173], [-3.208, 9.122, 5.16], [4.571, 0.819, 5.586], [3.112, 3.633, 5.162], [1.608, 6.39, 5.246], [-0.057, 9.183, 5.157], [8.115, 0.776, 5.418], [6.344, 3.846, 5.438], [4.745, 6.41, 5.134], [3.208, 9.144, 5.138], [11.142, 0.887, 5.123], [9.559, 3.644, 5.178], [7.947, 6.419, 5.14], [6.348, 9.137, 5.149], [6.337, 4.902, 6.305], [-1.509, 8.208, 3.603], [6.306, 1.63, 4.641], [7.812, 2.653, 3.845], [9.05, 0.212, 6.257], [3.621, 0.266, 6.393], [4.905, 2.641, 3.855], [1.593, 8.242, 3.576]], "held_atoms": [], "kicked_atoms": [22], "direction_of_the_kick": [0, 0, 1], "moves_of_over_0.2_Å_by_the_end_of_the_trial_at_17.23_eV": {"S 0": [0.01, -0.08, 1.27], "S 1": [-0.11, 0.04, 1.2], "S 2": [-0.22, 0.02, 1.12], "S 3": [-0.19, -0.05, 1.11], "S 4": [-0.05, 0.01, 1.32], "S 5": [0.11, -0.07, 1.09], "S 6": [0.49, -0.22, 1.0], "S 7": [0.05, -0.47, 1.42], "S 8": [0.01, 0.09, 1.14], "S 9": [-0.04, -0.27, 1.4], "S 10": [0.22, -0.04, 1.22], "S 11": [0.26, 0.06, 1.09], "S 12": [-0.1, 0.01, 1.33], "S 13": [-0.04, 0.15, 1.28], "S 14": [0.04, 0.07, 1.28], "S 15": [0.0, 0.07, 1.41], "Mo 16": [-0.02, -0.07, 1.27], "Mo 17": [-0.02, 0.15, 1.21], "Mo 18": [0.0, 0.06, 1.3], "Mo 19": [-0.03, -0.11, 1.35], "Mo 20": [-0.12, 0.15, 1.14], "Mo 21": [0.2, -0.03, 1.09], "Mo 22": [-0.55, 0.19, 7.17], "Mo 23": [0.06, -0.25, 0.85], "Mo 24": [0.05, -0.17, 1.58], "Mo 25": [-0.08, -0.01, 1.23], "Mo 26": [0.08, 0.02, 1.08], "Mo 27": [0.1, -0.14, 0.83], "Mo 28": [0.03, 0.1, 1.25], "Mo 29": [-0.04, 0.04, 1.28], "Mo 30": [0.04, 0.0, 1.33], "Mo 31": [0.02, 0.06, 1.33], "S 32": [0.02, -0.05, 1.23], "S 33": [0.11, 0.08, 1.11], "S 34": [0.15, 0.14, 0.99], "S 35": [0.19, 0.07, 1.14], "S 36": [0.16, -0.12, 0.49], "S 37": [0.02, 0.02, 1.27], "S 38": [-0.2, 0.11, 0.89], "S 39": [0.24, 0.87, 6.0], "S 40": [-0.22, -0.25, 0.75], "S 41": [0.0, 0.11, 1.38], "S 42": [-0.1, 0.01, 1.22], "S 43": [-0.14, -0.02, 1.09], "S 44": [-0.01, 0.05, 1.32], "S 45": [0.05, 0.03, 1.2], "S 46": [0.07, 0.02, 1.32], "S 47": [-0.04, 0.01, 1.53], "H 48": [0.01, 0.22, 1.22], "H 49": [2.33, -1.43, -0.22], "H 50": [0.0, -3.72, 2.81], "H 51": [0.01, 0.02, 1.12], "H 52": [-1.09, -1.18, 5.45], "H 53": [3.45, -4.95, 2.94], "H 54": [1.42, -0.41, 2.27], "H 55": [-1.5, 0.74, 3.17]}}, "run_times": ["r²SCAN relaxation in VASP (56 atoms): 2,072 s on 16 vCPUs (AMD EPYC).", "single point in VASP (r²SCAN), 8 runs (52 to 56 atoms): 96 to 992 s each on 16 vCPUs (AMD EPYC, Intel Xeon).", "single points of a free atom or molecule in VASP, in several spin states (r²SCAN), 5 runs (1 to 4 atoms): 146 to 570 s each on 16 vCPUs (AMD EPYC, Intel Xeon).", "a leg of a r²SCAN trajectory in VASP, 36 runs (56 atoms): 882 to 5,058 s each on 16 vCPUs (AMD EPYC, Intel Xeon).", "single points in VASP (r²SCAN, r²SCAN+rVV10, PBEsol, RPBE), 2 runs (55 to 56 atoms): 153 to 367 s each on 16 vCPUs (AMD EPYC).", "single points of a free atom or molecule in VASP, in several spin states (r²SCAN, r²SCAN+rVV10, PBEsol, RPBE) (1 atoms): 277 s on 16 vCPUs (AMD EPYC).", "r²SCAN single point in VASP, with Bader's charges by critic2 (56 atoms): 160 s on 16 vCPUs (AMD EPYC).", "single points in VASP (r²SCAN, HSE06), 2 runs (55 to 56 atoms): 288 to 974 s each on 16 vCPUs (AMD EPYC, Intel Xeon).", "single points of a free atom or molecule in VASP, in several spin states (r²SCAN, HSE06) (1 atoms): 234 s on 16 vCPUs (AMD EPYC)."]}